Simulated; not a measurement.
{"formula": "C10H12La2O16", "space_group": "P2_1/c", "property": "point defect", "of": {"defect": "N on O's site", "site": ["O", "4e", 0.0328, 0.6964, 0.1002]}, "method": {"name": "HSE06 supercell at one k-point, with the atoms held where r²SCAN+rVV10 left them after a search in PBEsol, and corrected for its size", "program": "VASP 6.6.1, with our DFT code for the band gap and the permittivities, and pydefect 0.10.1 for the correction"}, "notes": ["Charges from +1 to −1 were calculated, in a supercell of 240 atoms whose images lie 10.9 Å apart. There, at one mean-value k-point, away from Γ, VASP relaxed twelve defect structures with PBEsol, and then, with r²SCAN+rVV10, the best at each charge that the defect held. A relaxation stops, often at its first step in the second functional, once it is predicted to gain under 4 meV more in the first or 8 meV in the second, and that gain is counted. One that runs out of steps may have up to 50 meV left. The size correction (after Kumagai and Oba) uses a static permittivity of 5.5 to 6.7 by axis. Of three sites it is on the one that is lowest at a charge of −1, by 1.32 and 1.34 eV in PBEsol. Its other charges were started only there, and on another site its levels may differ. Of the eight sites that O has, only three were calculated.", "Only the nearest neighbours are listed, so longer bonds may be left out.", "The remaining notes are on the crystal's structure and ground state.", "The gap in r²SCAN+rVV10 is typically 20 to 30% too narrow, by our tests."], "caution": "Some of these results are doubtful; see the notes after them.", "structure": {"cell": {"a": 6.924, "b": 17.333, "c": 6.827, "beta": 104.97}, "sites": [["La", "4e", 0.2351, 0.0817, 0.4212], ["H", "4e", -0.0012, 0.1904, 0.8073], ["H", "4e", 0.0622, 0.6998, 0.4581], ["H", "4e", 0.2951, 0.7168, 0.0109], ["H", "4e", 0.3613, 0.0982, 0.9194], ["H", "4e", 0.332, 0.6794, 0.2581], ["H", "4e", 0.4795, 0.5499, 0.6558], ["C", "4e", 0.0237, 0.2258, 0.9455], ["C", "4e", 0.0963, 0.5221, 0.4962], ["C", "4e", 0.2449, 0.2232, 0.0528], ["C", "4e", 0.2342, 0.5966, 0.0219], ["C", "4e", 0.2334, 0.6772, 0.1048], ["O", "4e", 0.0328, 0.6964, 0.1002], ["O", "4e", 0.0703, 0.5649, 0.9361], ["O", "4e", 0.083, 0.5703, 0.3577], ["O", "4e", 0.2519, 0.506, 0.6318], ["O", "4e", 0.309, 0.1588, 0.1301], ["O", "4e", 0.3471, 0.2173, 0.555], ["O", "4e", 0.3862, 0.0731, 0.8007], ["O", "4e", 0.3986, 0.5628, 0.0399]], "relaxed_in": "r²SCAN+rVV10", "starting_structure": "a measured one from the Crystallography Open Database"}, "values": {"host_band_gap_eV": 5.54, "stable_charges": [1, 0, -1], "transition_levels": [{"charges": "+1/0", "above_valence_band_eV": 2.42, "below_conduction_band_eV": 3.12}, {"charges": "0/-1", "above_valence_band_eV": 3.35, "below_conduction_band_eV": 2.18}]}, "ground_state": {"method": "r²SCAN+rVV10", "program": "our DFT code", "energy_above_hull_meV_per_atom": 126, "magnetic_order": "none"}, "notes_on_the_results": {"notes": ["VASP then ran HSE06 on three of the defect's structures and on the perfect cell, with the atoms held. Those are the states that were stable in r²SCAN or might become so, and the hybrid hasn't tested any other charge. The valence-band top is the perfect cell's highest level, moved by r²SCAN's step from its k-point to the true top, and the gap of 5.5 eV is HSE06's by our DFT code.", "As the Fermi level rises through the gap, the defect's charge goes from +1 to 0, then −1. (+1/0) lies 2.42 eV above the valence-band top and 3.12 eV below the conduction-band bottom. (0/−1) lies 3.35 eV above the valence-band top and 2.18 eV below the conduction-band bottom.", "Counting from the valence-band top, the study from r²SCAN+rVV10's energies, in the same gap, has (+1/0) at 2.42 eV; (0/−1) at 3.35 eV.", "At a charge of −1, it has 2 C at 1.43 Å, where O had 2 C at 1.42 Å, and lies 0.3 Å off the site. At a charge of 0, with one unpaired electron and 73% of the atoms' spin on one N, it has 2 C at 1.42 Å, where O had 2 C at 1.42 Å. At a charge of +1, it has 2 C at 1.27 to 1.46 Å, where O had 2 C at 1.42 Å, and lies 0.3 Å off the site, and one H atom has moved 1.5 Å off its site.", "HSE06 often makes so wide a gap too narrow, by a few tenths of an eV or, in the widest, by over 2 eV, so levels may lie further from one edge or both than is given, and one just inside the true gap may be missed."], "on_the_method": {"known_error": "Only two deep acceptors' levels were checked, which were 0.06 and 0.13 eV deeper than measured."}}, "run_times": {"this_property": ["Our DFT code, r²SCAN single point, 2 runs (80 atoms): 10 s (12 k-points) and 21 s (60 k-points) on 16 vCPUs (AMD EPYC).", "Our DFT code, r²SCAN single point with band energies, 3 runs (80 atoms): from 16 s (12 k-points, bands at 12 k-points) to 27 s (12 k-points, bands at 42 k-points) on 16 vCPUs (AMD EPYC), summing to 61 s.", "Our DFT code, HSE06 single point with band energies (80 atoms, 10 k-points, bands at 1 k-point): 4.2 min on 32 vCPUs (AMD EPYC).", "Our DFT code, r²SCAN DFPT Γ-point phonons, permittivity and Born charges with their ground state (80 atoms, 12 k-points, further k-points of its own for the field's response): 5.2 min on 16 vCPUs (AMD EPYC).", "pydefect, finite-size charge corrections, 16 runs: 3 to 5 s each on 4 vCPUs, summing to 60 s.", "Its runs, timed or not, include those on the perfect crystal, and the semilocal search for the defect's structures."]}}